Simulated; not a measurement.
{"formula": "Am2O2S", "space_group": "P-3m1", "property": "magnetic ground state among collinear orders", "method": {"name": "r²SCAN", "program": "dft", "known_error": "On compounds of Ce, Yb and the actinides in our tests, it told rightly whether a magnet has a net moment or is an antiferromagnet in 29 of 41, and gave moments to 30 of 43 that have no magnetic order."}, "notes": ["The moments are spins alone, and a site's is that within a sphere whose radius is about 0.4 of its atom's shortest bond.", "The values with spin–orbit coupling rest on a further run, with no atom moved and the spins started along c. All the others leave it out.", "The polarisation is averaged over about 0.1 eV.", "Nearly all the compounds of Am from which the hull is built are copies of like elements' compounds, so a missing competing phase is likelier than usual.", "A partly filled 5f shell has several states in r²SCAN, and a calculation can end in one that is up to 0.1 eV per atom above the lowest, with another gap and another ranking of the magnetic orders. In our tests against measurement, r²SCAN bound trivalent americium too weakly, by about 0.8 eV for each Am atom, and tetravalent by 0.4. So it can make americium divalent where it really isn't.", "The moments on americium are the spins alone, without the orbital moment. In trivalent americium, the usual kind, the orbital moment cancels the spin, so americium may really have no moment.", "r²SCAN can give a metal moments that are too large, or that the real one lacks, and can choose the wrong order."], "caution": "Some of these results are doubtful; see the notes after them.", "values": {"magnetic_order": "ferromagnetic", "kind_of_order_is_decided_in_this_method": true, "net_moment_μB_per_formula_unit": 12.0, "magnetisation_T": 1.57, "site_moments_μB": {"Am": 5.44, "O": -0.07, "S": -0.09}, "spin_polarisation_at_fermi_level_percent": 100, "whole_band_gap_of_the_insulating_spin_eV": 3.55, "with_spin_orbit": {"sizes_of_spin_moments_μB": {"Am": 5.24}, "net_spin_moment_μB_per_formula_unit": 11.67}, "without_it_on_the_same_k_points": {"sizes_of_spin_moments_μB": {"Am": 5.44}, "net_spin_moment_μB_per_formula_unit": 12.0}, "list_of_orders": [{"order": "parallel spins", "energy_meV_per_magnetic_atom": 0}, {"order": "spins opposed in all of the Am–Am pairs at 3.74 Å, none at 4.38 Å and none at 5.87 Å", "energy_meV_per_magnetic_atom": 5.4}, {"order": "spins opposed in all of the Am–Am pairs at 3.74 Å, all at 4.38 Å and all at 5.87 Å", "energy_meV_per_magnetic_atom": 22}, {"order": "spins opposed in 1/6 of the Am–Am pairs at 3.74 Å, 1/3 at 4.38 Å and 1/3 at 5.87 Å", "energy_meV_per_magnetic_atom": 24}]}, "structure": {"cell": {"a": 3.913, "c": 6.732}, "sites": [["Am", "2d", "1/3", "2/3", 0.2785], ["O", "2d", "1/3", "2/3", 0.6269], ["S", "1a", 0, 0, 0]], "relaxed_in": "r²SCAN", "starting_structure": "a guess, made by putting other elements into another crystal's structure, with its cell estimated from like compounds, by learned potentials and a fit to DFT's volumes"}, "ground_state": {"method": "r²SCAN", "program": "dft", "energy_above_hull_meV_per_atom": 0}, "notes_on_the_results": {"notes": ["By their coarse meshes of k-points, the list's energies can be several meV off.", "The pairs that S bridges at over 140° are Am–S–Am at 5.87 Å (180°).", "This is the lowest state found from nine collinear starts. The list's distances and energies, per Am, are from rougher runs with fewer k-points, on the structure relaxed from parallel spins. With the two compared states relaxed and with the full k-points, the best other state lies 5.2 meV per Am higher. The list leaves out further states, from +27 up.", "It is a half-metal, with its gap in the minority spin. r²SCAN puts the filled 5f levels of americium too high and the empty ones too low, which can close a gap, and then makes its magnetic order and spin polarisation unreliable. Such salts are usually insulators, so the real crystal may well have a gap.", "Spin–orbit coupling takes the ground state's density of states at the Fermi level from 0.52 to 0.88 per eV per atom. So large a change may come from a sharp peak, and is then unreliable."]}}